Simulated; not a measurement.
{"formula": "CuSc5Se4", "space_group": "I4/m", "property": "relaxed structure and formation energy", "method": {"name": "r²SCAN", "program": "dft", "known_error": "On compounds other than oxides and halides in our tests, it missed measured formation enthalpies by 0.06 eV per atom and volumes by 1.6% on average. Its competing phases and elements may have used any of our builds. Put on one zero, their energies agreed within 0.13 meV per atom in nine of ten, but about one magnetic run in fifty ended in another state."}, "notes": ["A learned potential took the relaxation's first steps, and DFT finished it. No distortion of lower symmetry was looked for, except any that an order of spins or orbitals brings, so the crystal may be unstable against one.", "The hull is built from a list of measured and predicted phases of these elements, in the same method. Most of those were relaxed by a learned potential and then loosely by DFT, which in a few left the potential's cell as it was.", "In our tests the cohesive energies of 22 transition metals missed by 0.4 eV per atom on average, and a compound carries its elements' errors in proportion.", "The states at the Fermi level are averaged over about 0.1 eV.", "A label such as Sc1 counts that element's sites, in the structure's order.", "The formation energy is relative to fcc Cu, hcp Sc (ferromagnetic in r²SCAN, unlike the real metal; the moments lower that metal by about 40 meV per Sc atom) and trigonal Se.", "Our list of phases has no other structure of this formula, so none was compared.", "r²SCAN puts Cu's and Ag's filled d levels too high, so such a compound's gap is typically 0.6 to 1.1 eV too narrow, and can close."], "structure": {"cell": {"a": 8.592, "c": 5.46}, "sites": [["Cu", "2a", 0, 0, 0], ["Sc", "2b", 0, 0, 0.5], ["Sc", "8h", 0.0956, 0.2842, 0], ["Se", "8h", 0.1964, 0.5945, 0]], "relaxed_in": "r²SCAN", "before_relaxation": {"source": "a calculated one from the Alexandria database", "space_group": "I4/m", "cell": {"a": 8.604, "c": 5.487}, "sites": [["Cu", "2a", 0, 0, 0], ["Sc", "2b", 0, 0, 0.5], ["Sc", "8h", 0.0981, 0.2897, 0], ["Se", "8h", 0.1968, 0.5954, 0]]}}, "values": {"formation_energy_eV_per_atom": -1.495, "energy_above_hull_meV_per_atom": 28, "cohesive_energy_eV_per_atom": 4.91, "band_gap_eV": 0.0, "states_at_fermi_level_per_eV_per_atom": 0.3, "unenhanced_sommerfeld_coefficient_mJ_per_K2_per_mol_of_atoms": 0.71, "density_g_per_cm3": 4.98, "volume_Å3_per_atom": 20.15, "magnetic_order": "none", "dimensions_of_bonding": 3, "is_polar": false, "nearest_neighbours_Å": {"Cu–Sc": 2.58, "Sc–Se": 2.72}, "neighbours": {"Cu": "6 Sc (4 at 2.58 and 2 at 2.73 Å) [octahedron]", "Sc1": "2 Cu at 2.73 Å and 4 Se at 2.73 Å", "Sc2": "1 Cu at 2.58 Å, 5 Se at 2.72 to 2.80 Å and 2 Sc at 3.64 Å", "Se": "6 Sc at 2.72 to 2.80 Å"}, "lowest_mixture_of_other_formulas": [{"formula": "ScSe", "space_group": "P6_3/mmc", "share_of_atoms": 0.8, "formation_energy_eV_per_atom": -1.836, "structure_is_by_analogy": true}, {"formula": "ScCu", "space_group": "Pm-3m", "share_of_atoms": 0.2, "formation_energy_eV_per_atom": -0.27, "structure_is_from": "the Materials Project"}], "energy_above_that_mixture_meV_per_atom": 28}, "notes_on_the_results": {"notes": ["Through its 4 Se, Sc1 shares edges with 4 Sc, and corners with 12 Sc (Sc–Se–Sc 87 to 175°). Through its 5 Se, Sc2 shares edges with 8 Sc, and corners with 9 Sc (Sc–Se–Sc 83 to 178°). That count leaves out Cu.", "The ScSe in the mixture lies 33 meV per atom below a measured form, which is in space group Fm-3m (COD 1537916).", "The relaxed crystal is itself among the listed phases, one from Alexandria.", "No lower state came from starting with parallel spins.", "It has no gap, as the valence and conduction bands overlap, by at least 0.65 eV."]}, "run_times": {"relaxation_and_ground_state": ["The learned potential PET-MAD, first guess at the structure, which DFT may not use (10 atoms): 18 s on 4 vCPUs (Intel Xeon).", "r²SCAN single point, 5 runs (10 atoms): from 8 s (160 k-points, spin-polarised, light settings) to 16 s (500 k-points) on 4 vCPUs (Intel Xeon 6975P-C), summing to 58 s.", "r²SCAN relaxation (10 atoms, 180 k-points, 5 steps): 3 s on one H100 GPU.", "r²SCAN single point with band energies, 3 runs (10 atoms, 256 k-points): from 9 s (bands at 8 k-points) to 1.8 min (bands at 538 k-points) on 4 vCPUs, summing to 2.6 min.", "Together these used 15 vCPU-minutes and 3 s of an H100."]}}